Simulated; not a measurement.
{"formula": "RbRuCl6", "space_group": "R-3m", "property": "magnetic ordering temperature, exchange couplings and magnons", "method": {"name": "r²SCAN+rVV10 fit to collinear orders' energies, with a classical Monte Carlo", "program": "The DFT code and UppASD 6.0.2", "known_error": "On insulators in our tests, it came within a quarter of the measured ordering temperature for 8 of 17, and was mostly too high."}, "notes": ["The couplings are from the energies of collinear orders, with the relaxed crystal held. 14 runs were made, in cells of up to 32 atoms. The k-meshes have 24 to 50 points.", "The magnons are from linear spin-wave theory without anisotropy.", "The Curie–Weiss temperature is much rougher than an ordering temperature, and can have the wrong sign where couplings compete.", "A coupling's neighbours are the number of such pairs that an atom of its first site has, on average.", "With the same couplings, quantum spins S would have mean-field and Curie–Weiss temperatures (S + 1)/S times as large as these classical ones.", "The remaining notes are on the crystal's structure and ground state.", "Without a U, the gap in r²SCAN+rVV10 of a compound with moments on an open d shell can be several times too narrow.", "r²SCAN+rVV10 can choose the wrong magnetic order, or give one to a crystal that really has none."], "caution": "The crystal's structure or ground state is in some doubt; see the notes after the results.", "structure": {"cell": {"a": 9.354, "c": 8.361}, "sites": [["Rb", "3a", 0, 0, 0], ["Ru", "3b", 0, 0, 0.5], ["Cl", "18h", 0.1158, 0.8842, 0.6598]], "relaxed_in": "r²SCAN+rVV10", "starting_structure": "a calculated one, made by putting other elements into a structure from the Materials Project or the Crystallography Open Database and relaxing it with the learned potential PET-OMat"}, "values": {"neel_temperature_K": 69, "mean_field_temperature_K": 96, "curie_weiss_temperature_K": -101, "model_keeps_the_order": true, "magnon_bandwidth_meV": 18, "fastest_magnon_speed_km_per_s": 9.1, "mean_spins_with_what_they_induce_μB": {"Ru": 3.0}, "chief_couplings": [{"pair": "Ru–Ru", "distance_Å": 6.08, "neighbours": 6, "spins": "opposed", "J_meV": -4.16}, {"pair": "Ru–Ru", "distance_Å": 7.76, "neighbours": 6, "spins": "parallel", "J_meV": 0.1}, {"pair": "Ru–Ru", "distance_Å": 8.36, "neighbours": 2, "spins": "opposed", "J_meV": -0.24}, {"pair": "Ru–Ru", "distance_Å": 9.35, "neighbours": 6, "spins": "parallel", "J_meV": -0.2}]}, "ground_state": {"method": "r²SCAN+rVV10", "program": "dft", "energy_above_hull_meV_per_atom": 25, "magnetic_order": "antiferromagnetic"}, "notes_on_the_results": {"notes": ["They are fitted to E = −Σ J e·e over pairs of unit vectors, so a positive J favours parallel spins. There are 4 couplings, out to 9.4 Å, which take in those of longer bonds. The fit misses the energies by 0.08 meV per spin, where those energies span 25 meV per spin.", "All of one atom's couplings add up to: Ru +24.8 meV. In such a sum each counts as positive where it favours this order. In the model, parallel spins lie 25 meV per spin above this order, with the structure held.", "In the model this order is stable against every small turn, so no spiral, canting or other order lies lower.", "The remaining notes are on the crystal's structure and ground state.", "The crystal lies 25 meV per atom above another structure of this formula, one from our own calculations in space group C2/c.", "The ground state leaves out spin–orbit coupling, which is strong on Ru, and can change or remove the moments, and with them the order and any gap."]}, "run_times": {"this_property": ["r²SCAN+rVV10 single point, 2 runs (16 atoms, 50 k-points, spin-polarised): 23 s each on 4 vCPUs (Intel Xeon).", "r²SCAN+rVV10 single point, 12 runs (spin-polarised): from 6 s (16 atoms, 48 k-points) to 32 s (32 atoms, 24 k-points) on 16 vCPUs, summing to 4.1 min.", "UppASD, classical Heisenberg Monte Carlo temperature scan with the model's ground state and spin waves (2 spins and 20 couplings per cell, supercells of some thousands of spins): 25 s on 16 vCPUs (AMD EPYC).", "Together these used 76 vCPU-minutes."]}}